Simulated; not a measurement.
{"formula": "Rb5AuF8", "space_group": "I-4", "property": "relaxed structure and formation energy", "method": {"name": "r²SCAN", "program": "dft", "known_error": "On oxides and halides in our tests, it missed measured formation enthalpies by 0.07 eV per atom and volumes by 1% on average. Its competing phases and elements may have used any of our builds. Put on one zero, their energies agreed within 0.13 meV per atom in nine of ten, but about one magnetic run in fifty ended in another state."}, "notes": ["A learned potential took the relaxation's first steps, and DFT finished it. No distortion of lower symmetry was looked for, except any that an order of spins or orbitals brings, so the crystal may be unstable against one.", "The values with spin–orbit coupling rest on a further run, with no atom moved. All the others leave it out.", "The hull is built from a list of measured and predicted phases of these elements, in the same method. Most of those were relaxed by a learned potential and then loosely by DFT, which in a few left the potential's cell as it was.", "In our tests the cohesive energies of 22 transition metals missed by 0.4 eV per atom on average, and a compound carries its elements' errors in proportion.", "A label such as Rb1 counts that element's sites, in the structure's order.", "The formation energy is relative to bcc Rb, fcc Au and F₂ molecules.", "Our list of phases has no other structure of this formula, so none was compared.", "In our tests on compounds of Rh, Ir, Pd, Pt or Au with oxygen or a halogen, the gap in r²SCAN was typically 30 to 50% narrower than HSE06's, which may itself be too wide."], "values": {"formation_energy_eV_per_atom": -2.434, "energy_above_hull_meV_per_atom": 44, "cohesive_energy_eV_per_atom": 3.45, "band_gap_eV": 2.11, "gap_is_direct": false, "least_direct_gap_eV": 2.16, "density_g_per_cm3": 4.51, "volume_Å3_per_atom": 20.41, "magnetic_order": "none", "formation_energy_with_spin_orbit_eV_per_atom": -2.442, "band_gap_with_spin_orbit_eV": 2.19, "least_direct_gap_with_spin_orbit_eV": 2.22, "dimensions_of_bonding": 3, "is_polar": false, "nearest_neighbours_Å": {"Au–F": 1.94, "Rb–F": 2.7}, "neighbours": {"Rb1": "8 F (4 at 2.77 and 4 at 3.10 Å)", "Rb2": "7 F at 2.70 to 3.15 Å", "Au": "4 F at 1.94 Å [AuF₄ square]", "F1": "1 Au at 1.94 Å and 4 Rb at 2.96 to 3.15 Å", "F2": "5 Rb at 2.70 to 2.77 Å"}, "shortest_distances_of_other_pairs_Å": {"Rb–Rb": 3.59, "Rb–Au": 3.73}, "lowest_mixture_of_other_formulas": [{"formula": "RbF", "space_group": "Fm-3m", "share_of_atoms": 0.571, "formation_energy_eV_per_atom": -2.87, "structure_is_from": "the Materials Project"}, {"formula": "RbAuF4", "space_group": "I4/mcm", "share_of_atoms": 0.429, "formation_energy_eV_per_atom": -1.954, "structure_is_from": "the Materials Project"}], "energy_above_that_mixture_meV_per_atom": 44}, "structure": {"cell": {"a": 8.106, "c": 8.699}, "sites": [["Rb", "2a", 0, 0, 0], ["Rb", "8g", 0.1323, 0.2811, 0.6059], ["Au", "2c", 0, 0.5, 0.25], ["F", "8g", 0.0275, 0.2624, 0.2578], ["F", "8g", 0.1081, 0.3121, 0.9181]], "relaxed_in": "r²SCAN", "before_relaxation": {"source": "a calculated one from the Alexandria database", "space_group": "I-4", "cell": {"a": 8.244, "c": 8.976}, "sites": [["Rb", "2a", 0, 0, 0], ["Rb", "8g", 0.1327, 0.283, 0.6076], ["Au", "2c", 0, 0.5, 0.25], ["F", "8g", 0.0275, 0.2621, 0.2589], ["F", "8g", 0.1083, 0.3103, 0.9152]]}}, "notes_on_the_results": {"notes": ["No moments survive from a start with parallel spins.", "The band gap is indirect, from a point near k = (0.5, 0.1, 0) to the zone-boundary point k = (0, 0, 1). The least direct gap lies at the zone-boundary point k = (0, 0, 1). Here k is in the reciprocal axes of the conventional cell."]}, "run_times": {"relaxation_and_ground_state": ["The learned potential PET-MAD, first guess at the structure, which DFT may not use (14 atoms): 8 s on 4 vCPUs (AMD EPYC).", "r²SCAN single point, 3 runs (14 atoms): from 8 s (3×3×3 k-mesh) to 29 s (192 k-points) on 4 vCPUs (Intel Xeon), summing to 55 s.", "r²SCAN relaxation (14 atoms, 32 k-points, 5 steps): 21 s on 4 vCPUs (Intel Xeon).", "r²SCAN single point with band energies, 2 runs (14 atoms, 32 k-points): 18 s (bands at 13 k-points) and 37 s (bands at 44 k-points) on 4 vCPUs (Intel Xeon).", "r²SCAN+SOC single point with band energies (14 atoms, 3×3×3 k-mesh, bands at 10 k-points): 12 s on 16 vCPUs (Intel Xeon).", "Together these used 12 vCPU-minutes."]}}